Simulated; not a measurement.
{"formula": "Ag2SO4", "space_group": "Fddd", "property": "relaxed structure and ground state", "method": {"name": "rev-vdW-DF2", "program": "VASP 6.6.1", "in_general": "The crystal is relaxed with density functional theory in VASP, a plane-wave PAW code, using rev-vdW-DF2, a nonlocal van der Waals functional, with spin. DFT starts from a learned potential's guess (PET-MAD or PET-OMat) where that lies near the starting structure, and from the starting structure too where the guess goes far. A few collinear magnetic orders are tried wherever a moment survives, and the relaxation keeps the starting symmetry unless such an order lowers it. All this is at 0 K, for perfectly ordered crystals, without zero-point energy, spin–orbit coupling or a Hubbard U. VASP gives the energies, forces and stresses, and our own optimiser moves the atoms and the cell, with the stress corrected for the finite cutoff."}, "values": {"volume_Å3_per_atom": 13.86, "density_g_per_cm3": 5.34, "formation_energy_eV_per_atom": -0.893, "band_gap_eV": 1.11, "least_direct_gap_eV": 1.37, "magnetic_order": "none"}, "structure": {"origin_choice": 2, "cell": {"a": 5.563, "b": 11.182, "c": 12.478}, "sites": [["Ag", "16f", 0.125, 0.4252, 0.125], ["S", "8a", 0.125, 0.125, 0.125], ["O", "32h", 0.0281, 0.2962, 0.4446]], "relaxed_in": "rev-vdW-DF2", "starting_structure": "a measured one from the Crystallography Open Database", "before_relaxation": {"space_group": "Fddd", "origin_choice": 2, "cell": {"a": 5.796, "b": 10.224, "c": 12.667}, "sites": [["Ag", "16f", 0.125, 0.4437, 0.125], ["S", "8a", 0.125, 0.125, 0.125], ["O", "32h", 0.0192, 0.2888, 0.4429]]}}, "measured": ["Measured at an unlisted temperature: a = 5.796 Å, b = 10.224 Å and c = 12.667 Å (Brese et al., Journal of Solid State Chemistry, 1990; COD 1509700). The relaxed volume is 3.4% larger. In the measured cell, the relaxed fractional coordinates put every atom within 0.19 Å of its measured place."], "notes_on_the_results": {"notes": ["Relaxed Ag₂SO₄: space group Fddd, 14 atoms in the primitive cell, 13.86 Å³ per atom, 5.34 g/cm³", "Neighbours: Ag has 6 O (2 at 2.34, 2 at 2.51 and 2 at 2.76 Å) and 2 Ag at 3.00 Å. S has 4 O at 1.50 Å. O has 1 S at 1.50 Å and 3 Ag (1 at 2.34, 1 at 2.51 and 1 at 2.76 Å).", "Formation energy: −0.893 eV per atom, from fcc Ag (space group Fm-3m), orthorhombic S₈ (space group Fddd) and O₂ molecules.", "Magnetism: no moments. No lower state came from starting with parallel or opposed spins.", "Band gap (rev-vdW-DF2): 1.11 eV, indirect, from a point near k = (0, 0, 0.83) to Γ. The least direct gap is 1.37 eV, at Γ. Here k is in the reciprocal axes of the conventional cell."]}, "run_times": {"this_calculation": ["VASP, rev-vdW-DF2 single point, 4 runs (14 atoms): from 30 s (32 k-points, light settings) to 2.0 min (108 k-points) on 16 vCPUs, summing to 4.6 min.", "The learned potential PET-OMat, finite-difference Hessian to precondition DFT's relaxation, 2 runs (14 atoms): 9 to 12 s each on 4 vCPUs.", "VASP, rev-vdW-DF2 relaxation, 2 runs (14 atoms, 32 k-points): 97 s (3 steps) and 5.2 min (9 steps) on 16 vCPUs (AMD EPYC).", "VASP, rev-vdW-DF2 single point with band energies (14 atoms, 48 k-points, bands at 82 k-points): 97 s on 16 vCPUs (AMD EPYC).", "Together these used 3.5 vCPU-hours."]}}